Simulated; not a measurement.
{"formula": "PbZrO3", "space_group": "I4/mcm", "property": "lattice thermal conductivity", "of": {"temperature_K": 300}, "method": {"name": "harmonic phonons by finite displacements in r²SCAN", "program": "Our DFT code for the forces and phonopy 4.13 for the interpolation, with our own scripts for the force constants and sums", "known_error": "In our tests of r²SCAN, 11 of 136 crystals with a measured structure had an imaginary mode, and in 7 crystals whose lowest mode was at 20i to 73i cm⁻¹, VASP's lay within 9 cm⁻¹ of it."}, "notes": ["Wavevectors q are in the reciprocal axes of the conventional cell.", "The vibrations are calculated without spin–orbit coupling, which can shift them with such heavy atoms.", "The remaining notes are on the crystal's structure and ground state.", "The gap in r²SCAN is typically 20 to 30% too narrow, by our tests.", "With spin–orbit coupling a gap in r²SCAN is usually too narrow, so it needn't be nearer the real one than the gap without."], "caution": "Some of these results are doubtful; see the notes after them.", "values": {"conductivity_W_per_m_K": null}, "structure": {"cell": {"a": 5.807, "c": 8.388}, "sites": [["Pb", "4b", 0, 0.5, 0.25], ["Zr", "4c", 0, 0, 0], ["O", "4a", 0, 0, 0.25], ["O", "8h", 0.1956, 0.6956, 0]], "relaxed_in": "r²SCAN", "starting_structure": "a calculated one from the Open Quantum Materials Database"}, "ground_state": {"method": "r²SCAN", "program": "our DFT code", "energy_above_hull_meV_per_atom": 56, "magnetic_order": "none"}, "notes_on_the_results": {"notes": ["No conductivity was calculated, since the Boltzmann equation needs every phonon to be real.", "There are imaginary modes at 4 of the 4 wavevectors that were calculated. The lowest calculated mode is 110i cm⁻¹ at q = (1/2, 1/2, 0). It has 96% of its kinetic energy on O. O moves furthest. So the crystal would distort at 0 K, unless zero-point motion prevents it. Heat can make such a structure stable, which harmonic phonons can't show.", "The remaining notes are on the crystal's structure and ground state.", "Another structure of this formula, a measured one (COD 2003071) in space group Pbam, lies 22 meV per atom below the crystal."]}, "run_times": {"this_property": ["Our DFT code, r²SCAN single point, 9 runs (10 atoms, 128 k-points): 10 to 24 s each on 4 vCPUs (AMD EPYC), summing to 3.1 min.", "Our DFT code, r²SCAN single point, 17 runs (20 atoms, 64 k-points): 10 to 20 s each on 16 vCPUs (AMD EPYC), summing to 4.0 min.", "Our DFT code, r²SCAN DFPT permittivity and Born charges with their ground state (10 atoms, 5×5×5 k-mesh, further k-points of its own for the field's response): 14 s on 16 vCPUs (AMD EPYC).", "phonopy, phonon spectrum and thermal properties from given force constants (10 atoms): 3 s on 4 vCPUs (Intel Xeon).", "phonopy, phonon density of states from given force constants (10 atoms): 2 s on 4 vCPUs (Intel Xeon).", "Together these used 80 vCPU-minutes."]}}